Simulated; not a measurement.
{"formula": "Sc3ZrFe", "space_group": "Pnma", "property": "orbital make-up of the electronic states", "method": {"name": "r²SCAN, with Löwdin's projections of the states", "program": "our DFT code", "known_error": "In our tests on 61 crystals, our DFT code and VASP agreed within 0.05 eV on a centre and 1 point on a share nine times in ten, but another choice of orbitals often changes a share by 10 to 60% of itself, and typically moves a centre by 0.1 eV, or by 0.3 for an early metal's d and 0.7 for a metal's p."}, "notes": ["Our DFT code projects the states on free atoms' orbitals, made orthogonal by Löwdin's method, and our own script averages over energy, so counts and shares are approximate.", "A shell's centre is the mean energy of the middle 80% of its filled states, over all its element's atoms, and its marks are the means around their 10% and 90% points. Its count includes its share of the bonds, so a formally empty shell has one too.", "Energies are from the Fermi level, and states are counted down to −12 eV, or −17 for Sc 3d and Zr 4d. A shell may have gaps between its marks, so its centre is a mean and needn't be a level. Weight in a distant band can pull a mark far out, and the centre too.", "Densities of states are of both spins, and are converged to about 5%, except beside narrow peaks and in dips. Those at the Fermi level are averaged over about 0.1 eV, so beside a steep edge they take in its tail.", "The rest of the states lies in shells that aren't named, such as most elements' outer s, or in no orbital, as between the atoms. Most metals' empty p shells aren't projected on, so their neighbours' counts and shares take in part of that weight.", "The d shell of Sc is wide enough to take in part of the neighbours' states, so its weight in the filled states and at the Fermi level can be too high.", "The remaining notes are on the crystal's structure and ground state.", "r²SCAN puts the magnetic metals Cr, Fe and Co too low in energy beside many of their compounds, so one that has been made can seem unstable, most of all where that element is among its competing phases.", "r²SCAN can give a metal moments that are too large, or that the real one lacks, and can choose the wrong order."], "structure": {"cell": {"a": 5.762, "b": 9.071, "c": 8.026}, "sites": [["Sc", "4c", 0.2086, 0.25, 0.0388], ["Sc", "8d", 0.1191, 0.0297, 0.3345], ["Zr", "4c", 0.2321, 0.25, 0.6379], ["Fe", "4a", 0, 0, 0]], "relaxed_in": "r²SCAN", "starting_structure": "a calculated one from the Alexandria database"}, "values": {"filled_shells": {"Sc 3d": {"electrons_per_atom": 1.9, "centre_eV": -1.33, "lower_mark_eV": -2.6, "upper_mark_eV": -0.3}, "Zr 4d": {"electrons_per_atom": 3.2, "centre_eV": -1.35, "lower_mark_eV": -2.7, "upper_mark_eV": -0.3}, "Fe 3d": {"electrons_per_atom": 7.0, "centre_eV": -1.55, "lower_mark_eV": -2.4, "upper_mark_eV": -0.7}}, "states_at_the_fermi_level_per_eV_per_atom": 0.75, "mean_states_per_eV_per_atom_in_ranges_from_the_fermi_level": {"−1.5 to 0 eV": 1.29, "−0.3 to 0 eV": 0.74, "0 to 0.3 eV": 0.88, "0 to 1.5 eV": 1.24}, "shares_at_the_fermi_level_percent": {"Sc 3d": 52, "Zr 4d": 26, "Fe 3d": 10, "the rest": 13}, "states_at_the_fermi_level_per_eV_per_atom_of_its_element": {"Sc 3d": 0.64, "Zr 4d": 0.97, "Fe 3d": 0.37}}, "ground_state": {"method": "r²SCAN", "program": "our DFT code", "energy_above_hull_meV_per_atom": 169, "magnetic_order": "antiferromagnetic"}, "notes_on_the_results": {"notes": ["Within 1.5 eV of the Fermi level the density of states, per eV and atom and averaged over about 0.1 eV, is highest (1.88) at the lower end of that range. Within 1.5 eV of the Fermi level it is lowest (0.65) at −0.25 eV."]}, "run_times": {"this_property": ["Our DFT code, r²SCAN single point with density of states (20 atoms, 120 k-points, 768-point k-mesh for the density of states, spin-polarised): 18 min on 16 vCPUs (Intel Xeon)."]}}